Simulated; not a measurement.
{"formula": "CeGd3S6", "space_group": "P2_1/m", "property": "relaxed structure and formation energy", "method": {"name": "r²SCAN", "program": "dft", "known_error": "On compounds other than oxides and halides in our tests, it missed measured formation enthalpies by 0.06 eV per atom and volumes by 1.6% on average. Its competing phases and elements may have used any of our builds. Put on one zero, their energies agreed within 0.13 meV per atom in nine of ten, but about one magnetic run in fifty ended in another state."}, "notes": ["A learned potential took the relaxation's first steps, and DFT finished it. No distortion of lower symmetry was looked for, except any that an order of spins or orbitals brings, so the crystal may be unstable against one.", "The hull is built from a list of measured and predicted phases of these elements, in the same method. Most of those were relaxed by a learned potential and then loosely by DFT, which in a few left the potential's cell as it was.", "A label such as Gd1 counts that element's sites, in the structure's order.", "Our list of phases has no other structure of this formula, so none was compared.", "r²SCAN leaves the 4f electron of trivalent Ce at the Fermi level, which can make an insulator a metal. A partly filled 4f shell has several states in r²SCAN, and a calculation can end in one that is up to 0.1 eV per atom above the lowest.", "Its gap is called direct or indirect in the zone of the magnetic cell, which is twice as large as the crystal's primitive cell and folds its bands.", "Beside the open 4f shell of trivalent Ce, Eu or Yb, the gap in r²SCAN usually opens at the 4f levels, and was 4 to 8 times too narrow in our tests on five oxides.", "r²SCAN can choose the wrong magnetic order, or give one to a crystal that really has none.", "The moment on Ce is the spin alone, without the orbital moment, which opposes the spin and is usually larger."], "caution": "Some of these results are doubtful; see the notes after them.", "structure": {"cell": {"a": 11.163, "b": 4.044, "c": 11.449, "beta": 108.5}, "sites": [["Ce", "2e", 0.0481, 0.25, 0.1923], ["Gd", "2e", 0.1612, 0.25, 0.5857], ["Gd", "2e", 0.4391, 0.25, 0.3321], ["Gd", "2e", 0.6803, 0.25, 0.0028], ["S", "2e", 0.116, 0.25, 0.962], ["S", "2e", 0.3966, 0.25, 0.56], ["S", "2e", 0.4773, 0.25, 0.1109], ["S", "2e", 0.7369, 0.25, 0.7735], ["S", "2e", 0.8064, 0.25, 0.2516], ["S", "2e", 0.9178, 0.25, 0.5951]], "relaxed_in": "r²SCAN", "before_relaxation": {"source": "a guess, made by putting other elements into another crystal's structure, and relaxing or resizing it with learned potentials", "space_group": "P2_1/m", "cell": {"a": 11.185, "b": 4.03, "c": 11.464, "beta": 108.52}, "sites": [["Ce", "2e", 0.0475, 0.25, 0.1923], ["Gd", "2e", 0.1611, 0.25, 0.5854], ["Gd", "2e", 0.4376, 0.25, 0.3315], ["Gd", "2e", 0.6814, 0.25, 0.0029], ["S", "2e", 0.1163, 0.25, 0.9622], ["S", "2e", 0.3969, 0.25, 0.5611], ["S", "2e", 0.4768, 0.25, 0.1109], ["S", "2e", 0.7377, 0.25, 0.7735], ["S", "2e", 0.807, 0.25, 0.2517], ["S", "2e", 0.9179, 0.25, 0.5952]]}}, "values": {"formation_energy_eV_per_atom": -2.379, "energy_above_hull_meV_per_atom": 0, "cohesive_energy_eV_per_atom": 5.76, "band_gap_eV": 0.56, "gap_is_direct": false, "least_direct_gap_eV": 0.57, "density_g_per_cm3": 5.45, "volume_Å3_per_atom": 24.51, "magnetic_order": "antiferromagnetic", "kind_of_order_is_decided_in_this_method": false, "net_moment_μB_per_formula_unit": 0.0, "dimensions_of_bonding": 3, "is_polar": false, "nearest_neighbours_Å": {"Gd–S": 2.7, "Ce–S": 2.92}, "neighbours": {"Ce": "8 S at 2.92 to 3.09 Å", "Gd1 and Gd2": "6 S at 2.70 to 2.83 Å [GdS₆ octahedron, angles 82 to 99°]", "Gd3": "7 S at 2.72 to 2.97 Å", "S1": "3 Ce (2 at 2.92 and 1 at 2.97 Å) and 2 Gd at 2.97 Å", "S2 and S3": "4 Gd at 2.70 to 2.91 Å", "S4": "3 Gd (2 at 2.81 and 1 at 2.89 Å) and 2 Ce at 3.07 Å", "S5": "3 Gd (2 at 2.70 and 1 at 2.75 Å) and 1 Ce at 2.98 Å", "S6": "3 Gd (1 at 2.75 and 2 at 2.83 Å) and 2 Ce at 3.09 Å"}, "shortest_distances_of_other_pairs_Å": {"Ce–Gd": 3.99}, "lowest_mixture_of_other_formulas": [{"formula": "Gd2S3", "space_group": "Pnma", "share_of_atoms": 0.5, "formation_energy_eV_per_atom": -2.356, "structure_is_from": "the Materials Project"}, {"formula": "CeGdS3", "space_group": "Pnma", "share_of_atoms": 0.5, "formation_energy_eV_per_atom": -2.397, "structure_is_by_analogy": true}], "energy_above_that_mixture_meV_per_atom": -2}, "notes_on_the_results": {"notes": ["Through its 8 S, Ce shares faces with 2 Ce and 1 Gd, edges with 2 Ce and 6 Gd, and corners with 6 Gd. Through its 6 S, Gd1 shares edges with 3 Ce and 4 Gd, and corners with 2 Ce and 5 Gd (Gd–S–Gd 119 to 129°). Through its 6 S, Gd2 shares edges with 1 Ce and 6 Gd, and corners with 2 Ce and 4 Gd (Gd–S–Gd 119 to 141°). Through its 7 S, Gd3 shares a face with 1 Ce, edges with 2 Ce and 6 Gd, and corners with 2 Ce and 3 Gd.", "The formation energy is relative to fcc Ce, ferromagnetic hcp Gd and orthorhombic S₈.", "The relaxed crystal is itself among the listed phases, one built by analogy with a form of CeY₃S₆.", "The magnetic order is undecided, since the lowest states are too close to rank with confidence."]}, "run_times": {"relaxation_and_ground_state": ["The learned potential PET-OMat, first guess at the structure, which DFT may not use (20 atoms): 10 s on 4 vCPUs (AMD EPYC).", "r²SCAN single point (20 atoms, 20 k-points, spin-polarised): 5.2 min on 4 vCPUs (Intel Xeon).", "r²SCAN single point, 23 runs (20 atoms, spin-polarised): from 61 s to 9.9 min (both of those: 90 k-points, light settings) on 16 vCPUs, summing to 77 min.", "r²SCAN relaxation, 2 runs (20 atoms, spin-polarised): 2.3 min (48 k-points, 4 steps) and 16 min (84 k-points, 8 steps) on 16 vCPUs (Intel Xeon).", "r²SCAN single point, 28 runs (40 atoms, spin-polarised): from 97 s to 7.3 min (both of those: 60 k-points, light settings) on 16 vCPUs (Intel Xeon), summing to 80 min.", "r²SCAN relaxation, 2 runs (40 atoms, 24 k-points, spin-polarised, 5 steps): 3.2 to 4.4 min each on 16 vCPUs (Intel Xeon).", "r²SCAN single point with band energies, 2 runs (40 atoms, 60 k-points, spin-polarised): 3.5 min (bands at 30 k-points) and 9.7 min (bands at 107 k-points) on 16 vCPUs (Intel Xeon).", "Together these used 53 vCPU-hours."]}}